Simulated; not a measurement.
{"formula": "K4SnSb2F14", "space_group": "P-1", "property": "electronic permittivity and Born charges", "method": {"name": "HSE06 perturbation theory, with the ions held, on the structure from r²SCAN", "program": "dft", "known_error": "In our tests of HSE06 on 19 crystals without moments, the electronic permittivity was typically 2% from the measured one, and at worst 35% too low."}, "notes": ["The indices and the reflectance, at normal incidence, hold well below the gap and above the vibrations, and the polarisability is by Clausius and Mossotti's relation. A single permittivity is a mean over directions, and the single index and the reflectance follow from the mean electronic permittivity. The principal indices are listed lowest first, and the birefringence is their spread.", "Tensors have x along a and y in the plane of a and b, and a Born tensor is that of the atom at its site's listed position, with a row for each direction of the field. An element's sites are numbered in the structure's order.", "The structure's stability wasn't tested in HSE06.", "The values leave out spin–orbit coupling.", "The remaining notes are on the crystal's structure and ground state.", "The gap of a halide in r²SCAN is typically 25 to 35% too narrow, by our tests."], "values": {"electronic_permittivity": 2.18, "refractive_index": 1.48, "principal_refractive_indices": [1.453, 1.48, 1.5], "birefringence": 0.047, "reflectance_below_the_gap": 0.037, "electronic_polarisability_Å3_per_formula_unit": 23.0, "electronic_permittivity_tensor": [[2.19, -0.01, 0.01], [-0.01, 2.18, -0.07], [0.01, -0.07, 2.18]], "born_charges_e": [{"site": "K1", "mean": 1.21, "tensor": [[1.25, 0.01, 0.05], [0, 1.22, 0.06], [0.03, 0.01, 1.16]]}, {"site": "K2", "mean": 1.26, "tensor": [[1.24, 0.02, -0.04], [0.01, 1.27, -0.06], [0.01, -0.03, 1.27]]}, {"site": "Sn", "mean": 3.69, "tensor": [[3.83, 0.1, 0.13], [-0.05, 3.42, 0.05], [-0.08, 0.07, 3.82]]}, {"site": "Sb", "mean": 3.35, "tensor": [[3.19, -0.23, 0.25], [-0.23, 3.62, -0.65], [0.32, -0.69, 3.23]]}, {"site": "F1", "mean": -1.04, "tensor": [[-1.06, 0.27, -0.06], [0.26, -1.16, 0.09], [-0.02, 0.08, -0.89]]}, {"site": "F2", "mean": -1.04, "tensor": [[-1.34, -0.64, -0.14], [-0.49, -1.17, -0.09], [0.02, 0.06, -0.61]]}, {"site": "F3", "mean": -1.07, "tensor": [[-1.12, -0.09, -0.24], [-0.09, -0.84, -0.2], [-0.21, -0.22, -1.27]]}, {"site": "F4", "mean": -1.25, "tensor": [[-1.14, 0.01, -0.33], [0.13, -1.11, 0.75], [-0.37, 0.56, -1.48]]}, {"site": "F5", "mean": -1.07, "tensor": [[-1.25, -0.12, 0.26], [-0.08, -0.94, 0.07], [0.27, 0.06, -1.02]]}, {"site": "F6", "mean": -1.17, "tensor": [[-0.88, 0.47, -0.23], [0.39, -1.65, 0.36], [-0.28, 0.54, -0.98]]}, {"site": "F7", "mean": -1.03, "tensor": [[-0.8, 0.25, 0.42], [0.13, -0.95, -0.36], [0.27, -0.4, -1.33]]}]}, "structure": {"cell": {"a": 6.728, "b": 7.431, "c": 7.586, "alpha": 92.57, "beta": 91.72, "gamma": 115.79}, "sites": [["K", "2i", 0.1481, 0.2665, 0.5855], ["K", "2i", 0.2844, 0.5519, 0.1434], ["Sn", "1a", 0, 0, 0], ["Sb", "2i", 0.3965, 0.8136, 0.6892], ["F", "2i", 0.061, 0.7697, 0.0546], ["F", "2i", 0.0803, 0.623, 0.6716], ["F", "2i", 0.1481, 0.1381, 0.2293], ["F", "2i", 0.2772, 0.9377, 0.4948], ["F", "2i", 0.2803, 0.1272, 0.8801], ["F", "2i", 0.4027, 0.5719, 0.8134], ["F", "2i", 0.4304, 0.662, 0.484]], "relaxed_in": "r²SCAN", "starting_structure": "a measured one from the Crystallography Open Database"}, "ground_state": {"method": "r²SCAN", "program": "dft", "energy_above_hull_meV_per_atom": 0, "magnetic_order": "none"}, "run_times": {"this_property": ["HSE06 single point (21 atoms, 8 k-points): 14 s on 16 vCPUs (Intel Xeon).", "HSE06 DFPT permittivity and Born charges with their ground state (21 atoms, 8 k-points, further k-points of its own for the field's response): 2.2 min on 16 vCPUs (Intel Xeon).", "Together these used 38 vCPU-minutes."]}}